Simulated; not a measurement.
{"title": "The resistivity that dilute O adds to Ta2Si", "method": "Plane-wave PAW DFT in our DFT code, at 570 eV with a Fermi–Dirac smearing of 0.1 eV. In a small cell of 96 sites, r²SCAN relaxed each defect from one or more shaken starts with no symmetry, and the lowest end was searched for lower electronic and magnetic states in each functional but LAK, which is run without spin, and only where r²SCAN finds no moment. A moment that gains under 0.01 eV is dropped. That form, and up to two within 0.2 eV of it, were then relaxed with their symmetry held in a large cell of 192 sites at the crystal's own lattice, which chose between them. The resistivity is that of a lone defect in the infinite metal, to all orders in the large cell's self-consistent potential (on 3×3×3 k-points), and is averaged over its equivalent sites and orientations. One at.% is one defect for each 100 of the crystal's atoms. PBEsol, RPBE and LAK take the same structure, scaled to their own volume of the crystal. It's the cold, dilute limit, with no phonons, clusters or Kondo effect, and with no spin–orbit coupling unless that is named.", "our tests": "In our r²SCAN tests on about ten symmetric defects in six good metals, a denser mesh or a smearing of 0.04 eV changed the resistivity by at most 2%, and a cell of half the size by at most 4% (or 5% for one very weak scatterer). On 28 impurities' places, about twice as many fresh starts of the same kinds found nothing lower by more than about 0.01 eV, but other kinds of start often did. The functionals' spread is no bound on the error. Every guest between the sites also had a separate search, which began with it in a host atom's place. That found a lower form for about one in twelve, all in compounds, and their records give that form or tell of it. About half of all the guests between the sites also had a wider search in VASP, which led to a form lower than ours for about 4% of them, so some of the rest probably have one too. Where H, B, C, N, O, F, P, S, Cl or Ar stands for a host atom, it was also searched from farther off that site. That found a lower form or pair at about one site in five, as their records say. Other guests had that search only in a few roomy hosts. About 600 of the searched sites also had a wider search in VASP, which led to a still lower form or pair at about 4% of them, so some of the rest probably have one too.", "lab check": "This method passed its lab check on elemental metals. The main method differed from the measured residual resistivities of 67 solutes and vacancies, in 12 elemental metals, by 30% on average, where our limit for passing is 35%. The 6 vacancies were off by a factor of 1.6 on average (5 too high), and the 12 solutes in cobalt by a factor of 1.6 on average (11 too low). The worst was a magnetic solute, too low by a factor of 4.9 in r²SCAN, but within a quarter in three other functionals. The main method differed from 6 less certain values, among them Ru's only two, by a factor of 2.3 on average. We found no measurement for Rh, Ir or a compound.", "host": {"formula": "Ta2Si", "structure": "CuAl2 type", "space group": "I4/mcm (140)", "a, b and c in r²SCAN, Å": [6.166, 6.166, 5.052]}, "defects": [{"defect": "O between the sites", "the added resistivity in the dilute limit, in µΩ·cm per at.%, as a mean over directions": {"r²SCAN": 28.1, "PBEsol": 30.1, "RPBE": 28.7, "LAK": 25.4}, "the methods' range, as % of their mean": 17, "that resistivity along each axis, in r²SCAN": {"a": 32.1, "c": 19.9}, "that resistivity from the small cell, in r²SCAN": {"relaxed": 28.1, "relaxed, with spin–orbit coupling": 44.3}, "the relaxed defect, in r²SCAN": {"nearest atoms' distances from it, Å (and those of their sites in the perfect crystal)": ["4 Ta at 2.00 (1.90)"], "largest move of a host atom, Å": 0.11, "swelling of the crystal at a fixed number of sites, Å³, from the stress": 8.2, "Bader charge, e": -1.36, "host atoms' median Bader charges, e": {"Ta": 0.68, "Si": -1.36}}, "search": {"starts": 7, "of which ended in this form": 2, "next lowest ends, in r²SCAN": [{"eV higher, in the small cell": 1.01, "nearest atoms": {"Ta": 4}, "shortest distance, Å": 2.0}, {"eV higher, in the small cell": 3.55, "nearest atoms": {"Si": 2}, "shortest distance, Å": 1.67}]}, "doubts": ["Some of these results are doubtful; see the notes after them."], "notes_on_the_results": {"doubts": ["Spin–orbit coupling, which these values lack, raises the small cell's by 58%."]}}, {"defect": "O bound to a vacancy on the Ta site", "the added resistivity in the dilute limit, in µΩ·cm per at.%, as a mean over directions": {"r²SCAN": 67.8, "PBEsol": 73.0, "RPBE": 69.1, "LAK": 63.6}, "the methods' range, as % of their mean": 14, "that resistivity along each axis, in r²SCAN": {"a": 78.0, "c": 47.4}, "that resistivity from the small cell, in r²SCAN": {"relaxed": 68.5, "with the host's atoms left on their sites": 67.5, "relaxed, with spin–orbit coupling": 106.0}, "the relaxed defect, in r²SCAN": {"nearest atoms' distances from it, Å (and those of their sites in the perfect crystal)": ["2 Ta at 2.04 (2.00)", "1 Ta at 2.05 (2.24)"], "largest move of a host atom, Å": 0.21, "distance from the site's middle, Å": 1.55, "swelling of the crystal at a fixed number of sites, Å³, from the stress": -0.8, "Bader charge, e": -1.26, "host atoms' median Bader charges, e": {"Ta": 0.68, "Si": -1.36}}, "search": {"starts": 10, "of which ended in this form": 2, "next lowest ends, in r²SCAN": [{"eV higher, in the small cell": 0.42, "nearest atoms": {"Ta": 4}, "shortest distance, Å": 2.03}, {"eV higher, in the small cell": 0.84, "nearest atoms": {"Ta": 3, "Si": 1}, "shortest distance, Å": 1.99}]}, "doubts": ["Some of these results are doubtful; see the notes after them."], "notes_on_the_results": {"doubts": ["Spin–orbit coupling, which these values lack, raises the small cell's by 55%."]}}, {"defect": "O bound to a vacancy on the Si site", "the added resistivity in the dilute limit, in µΩ·cm per at.%, as a mean over directions": {"r²SCAN": 33.3, "PBEsol": 33.2, "RPBE": 33.4, "LAK": 31.6}, "the methods' range, as % of their mean": 5, "that resistivity along each axis, in r²SCAN": {"a": 37.4, "c": 24.9}, "that resistivity from the small cell, in r²SCAN": {"relaxed": 33.7, "with the host's atoms left on their sites": 26.8, "relaxed, with spin–orbit coupling": 51.8}, "the relaxed defect, in r²SCAN": {"nearest atoms' distances from it, Å (and those of their sites in the perfect crystal)": ["2 Ta at 2.00 (1.92)", "2 Ta at 2.23 (2.43)"], "largest move of a host atom, Å": 0.2, "distance from the site's middle, Å": 1.05, "swelling of the crystal at a fixed number of sites, Å³, from the stress": -1.1, "Bader charge, e": -1.32, "host atoms' median Bader charges, e": {"Ta": 0.68, "Si": -1.36}}, "search": {"starts": 6, "of which ended in this form": 3, "next lowest ends, in r²SCAN": [{"eV higher, in the small cell": 0.24, "nearest atoms": {"Ta": 4}, "shortest distance, Å": 1.98}]}, "doubts": ["Some of these results are doubtful; see the notes after them."], "notes_on_the_results": {"doubts": ["Spin–orbit coupling, which these values lack, raises the small cell's by 54%."]}}], "where it sits": {"about": "Each place's energy over the lowest one's, in eV, with any host atom that it replaces returned to the crystal. Vibrations are left out, and this doesn't say how much dissolves. The energies depend on the host's chemical potentials, and are given at the two outer bounds, where one of its own point defects costs nothing. A compound that forms a second phase first can stop an eV or more short of either. A functional is left out if those defects lack it, or if in it they would form by themselves. A place that is lowest at both bounds is lowest at any composition, and otherwise these don't settle it.", "at the bound that is rich in Ta": {"between the sites": {"r²SCAN": 0.83, "PBEsol": 0.75, "RPBE": 0.85}, "bound to a vacancy on the Ta site": {"r²SCAN": 3.92, "PBEsol": 3.75, "RPBE": 3.52}, "bound to a vacancy on the Si site": {"r²SCAN": 0.0, "PBEsol": 0.0, "RPBE": 0.0}}, "at the bound that is rich in Si": {"between the sites": {"r²SCAN": 0.0, "PBEsol": 0.0, "RPBE": 0.0}, "bound to a vacancy on the Ta site": {"r²SCAN": 0.97, "PBEsol": 1.07, "RPBE": 0.76}, "bound to a vacancy on the Si site": {"r²SCAN": 3.41, "PBEsol": 3.13, "RPBE": 2.96}}, "halfway between those": {"between the sites": {"r²SCAN": 0.0, "PBEsol": 0.0, "RPBE": 0.0}, "bound to a vacancy on the Ta site": {"r²SCAN": 2.03, "PBEsol": 2.04, "RPBE": 1.71}, "bound to a vacancy on the Si site": {"r²SCAN": 1.29, "PBEsol": 1.19, "RPBE": 1.05}}}, "series": ["The resistivity of O between the sites in conductors for wiring", "The resistivity of foreign atoms between the sites of Ta2Si", "The resistivity of O in place of an atom in conductors for wiring", "The resistivity of foreign atoms on the Ta site of Ta2Si", "The resistivity of foreign atoms on the Si site of Ta2Si"], "structures, in r²SCAN": {"crystal": {"primitive vectors, Å": [[-3.0832, 3.0832, 2.5259], [3.0832, -3.0832, 2.5259], [3.0832, 3.0832, -2.5259]], "atoms, Å": ["Ta 2.0756 1.0075 0", "Ta 2.0756 -1.0075 2.5259", "Ta 1.0075 2.0756 2.5259", "Ta 1.0075 4.0907 0", "Si 0 0 3.7888", "Si 0 0 1.2629"], "supercell, in primitive vectors": [[-2, -4, -2], [0, 2, -2], [2, 0, -2]]}, "O between the sites": {"place in the crystal, Å": [3.083, 0.0, 1.263], "nearest atoms, from there": ["O 0 0 0", "Ta 1.086 1.086 1.28", "Ta -1.086 1.086 -1.28", "Ta -1.086 -1.086 1.28", "Ta 1.086 -1.086 -1.28", "Si 3.123 0 0", "Si 0 3.123 0", "Si -3.123 0 0", "Si 0 -3.123 0", "Ta 2.135 -2.135 1.27", "Ta 2.135 2.135 -1.27", "Ta -2.135 2.135 1.27", "Ta -2.135 -2.135 -1.27", "Si -0.01 3.1 2.531", "Si 0.01 -3.1 2.531", "Si 3.1 -0.01 2.531", "Si 0.01 3.1 -2.531", "Si -3.1 0.01 2.531", "Si -3.1 -0.01 -2.531", "Si -0.01 -3.1 -2.531", "Si 3.1 0.01 -2.531", "Ta -1.01 1.01 3.776", "Ta 1.01 -1.01 3.776", "Ta -1.01 -1.01 -3.776", "Ta 1.01 1.01 -3.776"]}, "O bound to a vacancy on the Ta site": {"place in the crystal, Å": [2.076, 1.008, 0.0], "nearest atoms, from there": ["O 0.682 -0.682 1.208", "Si 1.013 1.994 -1.213", "Si -1.994 -1.013 -1.213", "Ta 1.867 -1.867 0.034", "Si 1.047 2.106 1.236", "Si -2.106 -1.047 1.236", "Ta -1.021 1.021 2.427", "Ta -1.041 1.041 -2.472", "Ta 0 -2.017 -2.532", "Ta 2.017 0 -2.532", "Ta 2.056 0.048 2.526", "Ta -0.048 -2.056 2.526", "Ta -1.059 3.088 0.003", "Ta -3.088 1.059 0.003", "Ta 3.195 1.164 -0.006", "Ta -1.164 -3.195 -0.006", "Si 0.995 -4.059 -1.25", "Si 4.059 -0.995 -1.25", "Si 4.085 -0.983 1.25", "Si 0.983 -4.085 1.25", "Si -2.08 -1.009 -3.771", "Si 1.009 2.08 -3.771", "Si 1.016 2.084 3.773", "Si -2.084 -1.016 3.773", "Ta 2.013 4.16 -0.017", "Ta -4.16 -2.013 -0.017"]}, "O bound to a vacancy on the Si site": {"place in the crystal, Å": [0.0, 0.0, 3.789], "nearest atoms, from there": ["O 0 1.047 0", "Ta 1.89 0.995 1.187", "Ta -1.89 0.995 -1.187", "Ta -0.952 -2.034 -1.221", "Ta 0.952 -2.034 1.221", "Si -0.045 -0.062 2.563", "Si 0.045 -0.062 -2.563", "Ta -2.062 -1.061 1.295", "Ta 2.062 -1.061 -1.295", "Ta -0.987 2.137 1.356", "Ta 0.987 2.137 -1.356", "Si -3.046 3.07 0.012", "Si 3.046 3.07 -0.012", "Ta 4.03 -0.965 1.255", "Ta -4.03 -0.965 -1.255", "Si 3.065 -3.085 0.003", "Si -3.065 -3.085 -0.003", "Ta 4.049 1.003 -1.276", "Ta -4.049 1.003 1.276", "Ta -0.998 -4.088 1.273", "Ta 0.998 -4.088 -1.273", "Ta 0.993 2.067 3.783", "Ta -0.993 2.067 -3.783", "Ta 2.069 -1.01 3.792", "Ta -2.069 -1.01 -3.792", "Ta 1.002 4.145 1.266", "Ta -1.002 4.145 -1.266"]}}, "run_times": ["r²SCAN relaxation of the perfect crystal in our DFT code (6 atoms): 27 s on 8 vCPUs (AMD EPYC).", "r²SCAN relaxations from several starts, without symmetry, in our DFT code, 3 runs (96 to 97 atoms): 7,540 to 13,423 s each on 16 vCPUs (AMD EPYC, Intel Xeon).", "r²SCAN search for lower electronic states in our DFT code, 2 runs (96 to 97 atoms): 2,732 to 3,951 s each on 16 vCPUs (AMD EPYC 9755, Intel Xeon).", "PBEsol stresses of the perfect crystal, for its volume, in our DFT code (6 atoms): 37 s on 8 vCPUs (AMD EPYC).", "PBEsol search for lower electronic states in our DFT code, 2 runs (96 to 97 atoms): 903 to 1,139 s each on 16 vCPUs (AMD EPYC, Intel Xeon).", "RPBE stresses of the perfect crystal, for its volume, in our DFT code (6 atoms): 36 s on 8 vCPUs (AMD EPYC).", "RPBE search for lower electronic states in our DFT code, 3 runs (96 to 97 atoms): 1,053 to 1,675 s each on 16 vCPUs (AMD EPYC 9R45, Intel Xeon, Intel Xeon 6975P-C).", "r²SCAN relaxation in our DFT code, in which at least one calculation stopped for want of memory, 3 runs: 518 to 1,385 s each on 16 vCPUs (AMD EPYC 9755, Intel Xeon 6975P-C).", "r²SCAN relaxation in our DFT code, 3 runs (192 to 193 atoms): 26 to 53 s each on one H100.", "r²SCAN residual resistivity in our DFT code, 6 runs (96 to 193 atoms): 519 to 1,020 s each on 16 vCPUs (AMD EPYC 9755, Intel Xeon 6975P-C, Intel Xeon Platinum 8488C).", "PBEsol residual resistivity in our DFT code (193 atoms): 949 s on 16 vCPUs (Intel Xeon 6975P-C).", "RPBE residual resistivity in our DFT code (193 atoms): 1,284 s on 16 vCPUs (Intel Xeon Platinum 8488C).", "LAK stresses of the perfect crystal, for its volume, in our DFT code (6 atoms): 70 s on 8 vCPUs (AMD EPYC).", "LAK residual resistivity in our DFT code (193 atoms): 1,297 s on 16 vCPUs (Intel Xeon 6975P-C).", "r²SCAN+SOC residual resistivity in our DFT code, in which at least one calculation stopped for want of memory, 3 runs: 4 to 135 s each on 16 vCPUs (AMD EPYC 9755, Intel Xeon 6975P-C).", "r²SCAN+SOC residual resistivity in our DFT code, 3 runs (96 to 97 atoms): 63 to 91 s each on one H100.", "r²SCAN single point on the perfect supercell in our DFT code, 2 runs (96 to 192 atoms): 56 to 127 s each on 16 vCPUs (AMD EPYC).", "PBEsol single point on the perfect supercell in our DFT code (192 atoms): 105 s on 16 vCPUs (AMD EPYC).", "RPBE single point on the perfect supercell in our DFT code (192 atoms): 107 s on 16 vCPUs (AMD EPYC).", "r²SCAN stresses of the perfect crystal, for its volume, in our DFT code (6 atoms): 57 s on 8 vCPUs (AMD EPYC).", "r²SCAN residual resistivity in our DFT code, in which at least one calculation stopped for want of memory, 2 runs: 151 to 218 s each on 16 vCPUs (AMD EPYC 9755, Intel Xeon 6975P-C).", "r²SCAN residual resistivity in our DFT code, 2 runs (192 atoms): 40 to 41 s each on one H100.", "PBEsol residual resistivity in our DFT code, in which at least one calculation stopped for want of memory, 2 runs: 200 to 226 s each on 16 vCPUs (AMD EPYC 9755, Intel Xeon).", "PBEsol residual resistivity in our DFT code, 2 runs (192 atoms): 33 to 50 s each on one H100.", "RPBE residual resistivity in our DFT code, in which at least one calculation stopped for want of memory, 2 runs: 166 to 207 s each on 16 vCPUs (AMD EPYC, AMD EPYC 9755).", "RPBE residual resistivity in our DFT code, 2 runs (192 atoms): 33 to 52 s each on one H100.", "LAK residual resistivity in our DFT code, in which at least one calculation stopped for want of memory, 2 runs: 232 to 264 s each on 16 vCPUs (AMD EPYC 9755, Intel Xeon Platinum 8488C).", "LAK residual resistivity in our DFT code, 2 runs (192 atoms): 40 s each on one H100.", "r²SCAN search for lower electronic states in our DFT code, in which at least one calculation stopped for want of memory: 2,808 s on 16 vCPUs (Intel Xeon 6975P-C).", "r²SCAN search for lower electronic states in our DFT code (96 atoms): 47 s on one H100.", "PBEsol search for lower electronic states in our DFT code, in which at least one calculation stopped for want of memory: 1,650 s on 16 vCPUs (Intel Xeon 6975P-C).", "PBEsol search for lower electronic states in our DFT code (96 atoms): 32 s on one H100."]}